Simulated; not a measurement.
{"formula": "MnPd6Cu", "space_group": "Fm-3m", "property": "magnetic moments under pressure", "method": {"name": "r²SCAN, from cells of slightly less and more volume with the shape and atoms relaxed, at 0 K", "program": "dft", "known_error": "In our tests of r²SCAN on three strongly magnetic metals, the net moment's fall with pressure was within 12% of the measured one in two of them, but three times too small in YFe₂, and in 29 crystals whose d ln m/d ln V was 1 or more, another meta-GGA found no magnetic order in half, and typically differed by a factor of two in the rest."}, "notes": ["The remaining notes are on the crystal's structure and ground state.", "r²SCAN can give a metal moments that are too large, or that the real one lacks, and can choose the wrong order."], "caution": "The crystal's structure or ground state is in some doubt; see the notes after the results.", "values": {"log_moment_slope_with_log_volume": 0.31, "hydrostatic_bulk_modulus_GPa": 168}, "structure": {"cell": {"a": 7.748}, "sites": [["Mn", "4a", 0, 0, 0], ["Pd", "24d", 0, 0.25, 0.25], ["Cu", "4b", 0.5, 0.5, 0.5]], "relaxed_in": "r²SCAN", "starting_structure": "a calculated one, made by putting other elements into a structure from the Materials Project or the Crystallography Open Database and relaxing it with the learned potential PET-OMat"}, "ground_state": {"method": "r²SCAN", "program": "dft", "energy_above_hull_meV_per_atom": 26, "magnetic_order": "antiferromagnetic", "kind_of_order_is_decided_in_this_method": false}, "notes_on_the_results": {"notes": ["With 2% less and more volume (steps of 0.02 in ln V), and the shape and atoms relaxed, in the same magnetic order, the pressure changes by +3.55 and −3.19 GPa, which is a bulk modulus of 168 GPa.", "The integral of the spin density's size, which is 0.60 μB per atom, changes by −0.63% when squeezed and by +0.61% when stretched, so d ln m/d ln V is 0.31.", "The remaining notes are on the crystal's structure and ground state.", "Another structure of this formula, one from Alexandria in space group P4/mmm, lies 11 meV per atom below the crystal.", "The magnetic order is undecided, since the lowest states are too close to rank with confidence."]}, "run_times": {"this_property": ["r²SCAN relaxation in a fixed cell, 5 runs (16 atoms, 500 k-points, spin-polarised, 1 step): 34 to 54 s each on 16 vCPUs (AMD EPYC), summing to 3.2 min."]}}